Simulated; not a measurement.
{"formula": "Cu2ZnGeS3.583Se0.417", "space_group": "I-42m", "property": "random alloy", "of": {"alloy": "Cu2ZnGe(S1-xSex)4", "x": 0.104}, "method": {"name": "r²SCAN on a special quasirandom cell of 96 atoms, at 0 K and without the entropy of mixing; the gap is HSE06's without spin–orbit coupling, self-consistent on one k-point, plus what a dense mesh adds in the end members, and with degenerate band edges averaged", "program": "The DFT code, and icet 4.0 for the arrangement", "known_error": "In our tests on 80 compounds of Cu or Ag, HSE06 missed the measured gap by 0.35 eV on average, and was usually too narrow; in 15 alloys, mostly of tetrahedral semiconductors, its bowing was 0.2 eV off on average."}, "notes": ["The distances are means over each shared site's 4 nearest atoms.", "Coordinates of k are in the reciprocal axes of the conventional cell."], "values": {"band_gap_eV": 1.54, "band_gap_with_spin_orbit_eV": null, "gap_type": "direct", "valence_top_at": "Γ", "conduction_bottom_at": "Γ", "gaps_to_the_conduction_edge_at_other_points_eV": {"zone-boundary point k = (0.5, 0.5, 0)": 1.74}, "bowing_at_this_x_eV": 0.14, "end_members_gaps_in_this_structure_eV": {"Cu2ZnGeS4": 1.64, "Cu2ZnGeSe4": 0.81}, "mixing_energy_meV_per_atom": 3.0, "interaction_parameter_eV_per_shared_site": 0.065, "formation_energy_eV_per_atom": -0.545, "density_g_per_cm3": 4.55, "volume_Å3_per_atom": 18.83, "volume_above_vegards_law_percent": 0.0, "mean_nearest_neighbour_distances_Å": {"Cu–S": 2.28, "Cu–Se": 2.4, "Zn–S": 2.35, "Zn–Se": 2.45, "Ge–S": 2.26, "Ge–Se": 2.37}}, "structure": {"cell": {"a": 5.31, "c": 10.686}, "sites": [["Cu", "4d", 0, 0.5, 0.25], ["Zn", "2a", 0, 0, 0], ["Ge", "2b", 0, 0, 0.5], [{"S": 0.896, "Se": 0.104}, "8i", 0.2425, 0.2425, 0.3728]], "relaxed_in": "r²SCAN", "starting_structure": "one between the relaxed Cu2ZnGeS4 and Cu2ZnGeSe4, both begun in the structure of Cu2ZnGeS4, which is a calculated one from the Materials Project"}, "ground_state": {"method": "r²SCAN", "program": "dft", "energy_above_hull_meV_per_atom": 8}, "notes_on_the_results": {"notes": ["The gap with spin–orbit coupling has no value, since an end member's gap in r²SCAN is too narrow for the coupling's change to be told. Taken as it stands, the coupling's change of −0.02 eV would give 1.52 eV.", "Among measured and predicted phases the hull is of Cu2ZnGeS4 (I-4), Cu5Ge2Se7 (C2), ZnS (F-43m), GeSe2 (P2_1/c) and Ge, and lies 5 meV per atom below the end members in this structure, from which the mixing energy is taken.", "The structure is the supercell's average, in Cu2ZnGeS4's symmetry, and the atoms lie up to 0.20 Å from its sites. A learned potential took the relaxation's first steps, and DFT finished it.", "The formation energy is relative to fcc Cu, hcp Zn, diamond Ge, orthorhombic S₈ and trigonal Se."]}, "run_times": {"this_property": ["r²SCAN single point, 3 runs (8 atoms): from 7 s (245 k-points) to 20 s (75 k-points, spin-polarised) on 4 vCPUs (Intel Xeon), summing to 35 s.", "r²SCAN relaxation (8 atoms, 147 k-points, 4 steps): 9 s on 4 vCPUs (Intel Xeon 6975P-C).", "r²SCAN single point with band energies, 2 runs (8 atoms, 147 k-points): 4 s (bands at 3 k-points) and 18 s (bands at 90 k-points) on 4 vCPUs (Intel Xeon 6975P-C).", "The learned potential PET-MAD, first guess at the structure, which DFT may not use (8 atoms): 15 s on 4 vCPUs (AMD EPYC).", "r²SCAN single point, 7 runs (8 atoms): from 9 s (200 k-points, light settings) to 26 s (600 k-points) on 4 vCPUs (AMD EPYC), summing to 95 s.", "r²SCAN relaxation (8 atoms, 245 k-points, 4 steps): 24 s on 4 vCPUs (AMD EPYC).", "r²SCAN relaxation (96 atoms, 2×2×2 k-mesh, 4 steps): 90 s on 16 vCPUs (AMD EPYC).", "r²SCAN single point with band energies, 5 runs (8 atoms): from 5 s (12 k-points, bands at 2 k-points) to 26 s (245 k-points, bands at 114 k-points) on 4 vCPUs (AMD EPYC), summing to 64 s.", "r²SCAN single point with band energies (96 atoms, 1 k-point, bands at 3 k-points): 23 s on 16 vCPUs (AMD EPYC).", "The learned potential PET-MAD, relaxations of the shaken end members, with the choice of their supercell (96 atoms): 69 s on 4 vCPUs (AMD EPYC).", "HSE06 single point with band energies (8 atoms, 5×5×5 k-mesh, bands at 2 k-points): 31 s on 16 vCPUs (AMD EPYC).", "HSE06 single point with band energies, 3 runs (8 atoms, bands at 2 k-points): from 12 s (12 k-points) to 31 s (5×5×5 k-mesh) on 16 vCPUs (AMD EPYC), summing to 61 s.", "icet and the learned potential PET-MAD, search for a special quasirandom structure, and its relaxation to start DFT from (96 atoms): 35 s on 4 vCPUs (AMD EPYC).", "r²SCAN+SOC single point with band energies, 2 runs (8 atoms, 12 k-points, bands at 2 k-points): 13 to 19 s each on 4 vCPUs (AMD EPYC).", "HSE06 single point with unfolded bands (96 atoms, 1 k-point, bands at 2 k-points): 33 min on 16 vCPUs (AMD EPYC).", "Together these used 10 vCPU-hours.", "Its runs, timed or not, include those on its pure end members."]}}